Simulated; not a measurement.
{"formula": "Sr4MgRh3O12", "space_group": "Im-3m", "property": "Bader charges", "method": {"name": "r²SCAN, with Bader's analysis of the density", "program": "our DFT code", "known_error": "In our tests on over 100 crystals, our DFT code's and VASP's mean charges of an element differed by 0.01 e in the median, and by about 0.3 e at most, in perchlorates, where our DFT code's match a calculation with all the electrons."}, "notes": ["Sites are numbered by element in the order of the structure's list, and are given only where an element's atoms differ by 0.05 e or more.", "A Bader charge is not an oxidation state: in a salt it's usually smaller, and in an alloy it also counts how the atoms share the space.", "Our own script averages the atoms' charges, and gives any maximum of the density on a bond between two like atoms of a non-metal or metalloid to those atoms.", "Electrons between the atoms, as in an electride, count as an atom's unless the density has a maximum there.", "The remaining notes are on the crystal's structure and ground state.", "Without a U, r²SCAN can turn an insulating oxide or halide with moments into a metal.", "r²SCAN can give a metal moments that are too large, or that the real one lacks, and can choose the wrong order."], "caution": "The crystal's structure or ground state is in some doubt; see the notes after the results.", "structure": {"cell": {"a": 7.874}, "sites": [["Sr", "8c", 0.25, 0.25, 0.25], ["Mg", "2a", 0, 0, 0], ["Rh", "6b", 0, 0.5, 0.5], ["O", "12d", 0.25, 0, 0.5], ["O", "12e", 0.257, 0, 0]], "relaxed_in": "r²SCAN", "starting_structure": "a calculated one from the Alexandria database"}, "values": {"mean_charges_e": {"Sr": 1.65, "Mg": 1.76, "Rh": 1.79, "O": -1.14}, "charges_of_unlike_sites_e": {"O1": -1.1, "O2": -1.19}, "mean_basin_volumes_Å3": {"Sr": 15.9, "Mg": 4.3, "Rh": 9.8, "O": 12.2}}, "ground_state": {"method": "r²SCAN", "program": "our DFT code", "energy_above_hull_meV_per_atom": 37, "magnetic_order": "ferromagnetic"}, "notes_on_the_results": {"notes": ["The remaining notes are on the crystal's structure and ground state.", "The ground state leaves out spin–orbit coupling, which is strong on Rh, and can change or remove the moments, and with them the order and any gap."]}, "run_times": {"this_property": ["Our DFT code, r²SCAN single point with Bader charges (20 atoms, 8×8×8 k-mesh, spin-polarised): 21 s on 16 vCPUs (AMD EPYC)."]}}